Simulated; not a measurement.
{"formula": "K2NaGdCl6", "space_group": "Fm-3m", "property": "magnetic ordering temperature, exchange couplings and magnons", "method": {"name": "r²SCAN+rVV10 fit to collinear orders' energies, with a classical Monte Carlo", "program": "The DFT code and UppASD 6.0.2", "known_error": "Our tests had too few crystals with such spins to give its error."}, "notes": ["These values belong to the calculated collinear order, which may well not be the real one, and another order would have others.", "The couplings are from the energies of collinear orders, with the relaxed crystal held. 8 runs were made, in cells of up to 40 atoms. The k-meshes have 9 to 27 points.", "The remaining notes are on the crystal's structure and ground state.", "The gap of a halide in r²SCAN+rVV10 is typically 25 to 35% too narrow, by our tests.", "r²SCAN+rVV10 can choose the wrong magnetic order, or give one to a crystal that really has none."], "caution": "The crystal's structure or ground state is in some doubt; see the notes after the results.", "structure": {"cell": {"a": 10.556}, "sites": [["K", "8c", 0.25, 0.25, 0.25], ["Na", "4a", 0, 0, 0], ["Gd", "4b", 0.5, 0.5, 0.5], ["Cl", "24e", 0.2507, 0, 0]], "relaxed_in": "r²SCAN+rVV10", "starting_structure": "a calculated one from the Alexandria database"}, "values": {"curie_temperature_K": null}, "ground_state": {"method": "r²SCAN+rVV10", "program": "dft", "energy_above_hull_meV_per_atom": 80, "magnetic_order": "ferromagnetic", "kind_of_order_is_decided_in_this_method": false}, "notes_on_the_results": {"notes": ["They are fitted to E = −Σ J e·e over pairs of unit vectors, so a positive J favours parallel spins. There is 1 coupling, out to 7.5 Å, which takes in those of longer bonds. The fit misses the energies by 0.00 meV per spin, where those energies span 0.03 meV per spin. The spins are Gd 7.0 μB, by the orders' net moments.", "No coupling reaches 0.01 meV, so its spins are as good as free, and there are no values.", "The remaining notes are on the crystal's structure and ground state.", "The magnetic order is undecided, since the lowest states are too close to rank with confidence. The spins lie 7.5 Å or more apart and hardly couple, so they would be paramagnetic at all but the lowest temperatures."]}, "run_times": {"this_property": ["r²SCAN+rVV10 single point, 4 runs (20 atoms, spin-polarised): from 21 s (25 k-points) to 29 s (3×3×3 k-mesh) on 4 vCPUs (Intel Xeon), summing to 1.7 min.", "r²SCAN+rVV10 single point, 4 runs (40 atoms, spin-polarised): from 20 s (9 k-points) to 22 s (18 k-points) on 16 vCPUs (Intel Xeon), summing to 83 s.", "Together these used 29 vCPU-minutes."]}}